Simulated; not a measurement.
{"formula": "Cs4AuSe", "space_group": "I4_1/amd", "property": "orbital make-up of the electronic states", "method": {"name": "r²SCAN, with Löwdin's projections of the states", "program": "our DFT code", "known_error": "In our tests on 61 crystals, our DFT code and VASP agreed within 0.05 eV on a centre and 1 point on a share nine times in ten, but another choice of orbitals often changes a share by 10 to 60% of itself, and typically moves a centre by 0.1 eV, or by 0.3 for an early metal's d and 0.7 for a metal's p."}, "notes": ["Our DFT code projects the states on free atoms' orbitals, made orthogonal by Löwdin's method, and our own script averages over energy, so counts and shares are approximate.", "A shell's centre is the mean energy of the middle 80% of its filled states, over all its element's atoms, and its marks are the means around their 10% and 90% points. Its count includes its share of the bonds, so a formally empty shell has one too.", "Energies are from the Fermi level, and states are counted down to −12 eV, or −17 for Cs 5p and Se 4p. A shell may have gaps between its marks, so its centre is a mean and needn't be a level. Weight in a distant band can pull a mark far out, and the centre too.", "Densities of states are of both spins, and are converged to about 5%, except beside narrow peaks and in dips. Those at the Fermi level are averaged over about 0.1 eV, so beside a steep edge they take in its tail.", "The empty d shell of Cs isn't projected on, though those of Ca, Sr and Ba are. So the other atoms' figures take in part of that weight, and can read up to about a fifth higher than they would beside one of those three.", "These states are calculated without spin–orbit coupling, which would split Au 5d, Cs 5p and Se 4p."], "caution": "Some of these results are doubtful; see the notes after them.", "values": {"filled_shells": {"Cs 5p": {"electrons_per_atom": 6.0, "centre_eV": -10.96, "lower_mark_eV": -11.3, "upper_mark_eV": -10.7}, "Au 5d": {"electrons_per_atom": 9.9, "centre_eV": -4.43, "lower_mark_eV": -4.5, "upper_mark_eV": -4.4}, "Se 4p": {"electrons_per_atom": 5.4, "centre_eV": -2.58, "lower_mark_eV": -2.7, "upper_mark_eV": -2.4}}, "states_at_the_fermi_level_per_eV_per_atom": 0.48, "mean_states_per_eV_per_atom_in_ranges_from_the_fermi_level": {"−1.5 to 0 eV": 0.11, "−0.3 to 0 eV": 0.39, "0 to 0.3 eV": 0.99, "0 to 1.5 eV": 0.83}, "shares_at_the_fermi_level_percent": {"Se 4p": 4, "the rest": 96}, "states_at_the_fermi_level_per_eV_per_atom_of_its_element": {"Au 5d": 0.003, "Se 4p": 0.12}}, "structure": {"origin_choice": 2, "cell": {"a": 8.587, "c": 16.956}, "sites": [["Cs", "16f", 0.2616, 0, 0], ["Au", "4a", 0, 0.75, 0.125], ["Se", "4b", 0, 0.25, 0.375]], "relaxed_in": "r²SCAN", "starting_structure": "a calculated one from the Alexandria database"}, "ground_state": {"method": "r²SCAN", "program": "our DFT code", "energy_above_hull_meV_per_atom": 36, "magnetic_order": "none"}, "notes_on_the_results": {"notes": ["Within 1.5 eV of the Fermi level the density of states, per eV and atom and averaged over about 0.1 eV, is highest (1.28) at +1.00 eV. It stays above half of that from +0.73 to +1.33 eV. Unaveraged, it is under 0.002, as in a gap or a very light band, from about −2.38 to −0.48 eV.", "The rest of the states lies in shells that aren't named, such as most elements' outer s, or in no orbital, as between the atoms. At the Fermi level it is so large that the named shells are a poor description. Most metals' empty p shells aren't projected on, so their neighbours' counts and shares take in part of that weight."]}, "run_times": {"this_property": ["Our DFT code, r²SCAN single point with density of states (12 atoms, 5×5×5 k-mesh, 9×9×9 k-mesh for the density of states): 43 s on 16 vCPUs (Intel Xeon)."]}}